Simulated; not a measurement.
{"formula": "Ba2NiPoO6", "space_group": "C2/m", "property": "magnetic ground state among collinear orders", "method": {"name": "r²SCAN+U (U = 2.4 eV on Ni)", "program": "dft", "known_error": "On oxides and halides with a U in our tests, it told rightly whether a magnet has a net moment or is an antiferromagnet in 158 of 184, missed measured ordered moments by 0.3 μB on average, and gave an order to 10 of 11 that really have none."}, "notes": ["The moments are spins alone, and a site's is that within a sphere whose radius is about 0.4 of its atom's shortest bond.", "A label such as O4 counts that element's sites, in the structure's order.", "The values with spin–orbit coupling rest on a further run, with no atom moved and the spins started along c. All the others leave it out.", "Nearly all the compounds of Po from which the hull is built are copies of like elements' compounds, so a missing competing phase is likelier than usual.", "In our tests on oxides of divalent Mn or Ni, the gap in r²SCAN with a U was mostly too narrow, by up to 1.8 eV."], "caution": "Some of these results are doubtful; see the notes after them.", "structure": {"cell": {"a": 10.236, "b": 5.9, "c": 10.481, "beta": 110.71}, "sites": [["Ba", "4i", 0.1268, 0, 0.379], ["Ba", "4i", 0.2761, 0, 0.8488], ["Ni", "4i", 0.4149, 0, 0.218], ["Po", "2a", 0, 0, 0], ["Po", "2d", 0, 0.5, 0.5], ["O", "4i", 0.2147, 0, 0.0885], ["O", "4i", 0.3777, 0, 0.6159], ["O", "8j", 0.0103, 0.2416, 0.8631], ["O", "8j", 0.1191, 0.2663, 0.6349]], "relaxed_in": "r²SCAN+U (U = 2.4 eV on Ni)", "starting_structure": "a guess, made by putting other elements into another crystal's structure, with its cell estimated from like compounds, by learned potentials and a fit to DFT's volumes"}, "values": {"magnetic_order": "antiferromagnetic", "kind_of_order_is_decided_in_this_method": true, "net_moment_μB_per_formula_unit": 0.0, "site_moments_μB": {"Ni": [1.65, -1.65], "O4": [0.04, -0.04], "O2": [0.04, -0.04], "O1": [0.03, -0.03]}, "with_spin_orbit": {"sizes_of_spin_moments_μB": {"Ni": 1.65}}, "without_it_on_the_same_k_points": {"sizes_of_spin_moments_μB": {"Ni": 1.65}}, "list_of_orders_from_another_structure_or_filling": [{"order": "the ground state's order (spins opposed in 3/4 of the Ni–Ni pairs at 5.49 Å and 2/3 at 5.91 Å)", "energy_meV_per_magnetic_atom": -44}, {"order": "spins opposed in half of the Ni–Ni pairs at 5.49 Å and 2/3 at 5.91 Å", "energy_meV_per_magnetic_atom": -43}, {"order": "spins opposed in 1/4 of the Ni–Ni pairs at 5.49 Å and 2/3 at 5.91 Å", "energy_meV_per_magnetic_atom": -30}, {"order": "spins opposed in all of the Ni–Ni pairs at 5.49 Å and none at 5.91 Å", "energy_meV_per_magnetic_atom": -21}, {"order": "parallel spins", "energy_meV_per_magnetic_atom": 0}]}, "ground_state": {"method": "r²SCAN+U", "program": "dft", "energy_above_hull_meV_per_atom": 16}, "notes_on_the_results": {"notes": ["By their coarse meshes of k-points, the list's energies can be several meV off.", "The runs in the list of orders had another structure, spin state or filling of the orbitals than the ground state, so their energies don't measure the coupling of its spins.", "The crystal's relaxation began in space group R-3m with 20 atoms in the primitive cell, and didn't keep that symmetry.", "The crystal lies 16 meV per atom above another structure of this formula, one built by analogy with a form of Ba₂NiUO₆, in space group Fm-3m.", "Spins are parallel out to 5.43 Å, and opposed in all of the Ni–Ni pairs at 5.48 Å and in all at 5.54 Å.", "This is the lowest state found from nine collinear starts. The list's distances and energies, per Ni, are from rougher runs with fewer k-points, on the structure to which parallel spins first relaxed. With the two compared states relaxed and with the full k-points, this state lies 19.9 meV per Ni below parallel spins. The list leaves out further states, from −30 up.", "Parallel spins gain 66 meV per Ni by a distortion that changes the crystal's symmetry, to which an opposed order led, and the comparison allows for that."]}}